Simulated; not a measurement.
{"formula": "HfTaFe2", "space_group": "Fm-3m", "property": "relaxed structure and formation energy", "method": {"name": "r²SCAN", "program": "our DFT code", "known_error": "On magnetic metals in our tests, it missed measured formation enthalpies by 0.08 eV per atom and volumes by 2% on average. Its competing phases and elements may have used any of our builds. Put on one zero, their energies agreed within 0.13 meV per atom in nine of ten, but about one magnetic run in fifty ended in another state."}, "notes": ["A learned potential took the relaxation's first steps, and DFT finished it. No distortion of lower symmetry was looked for, except any that an order of spins or orbitals brings, so the crystal may be unstable against one.", "The values with spin–orbit coupling rest on a further run, with no atom moved and the spins started along c. All the others leave it out. In our tests on six compounds, our DFT code and VASP differed by 0.01 eV per atom on average in the coupling's effect on the formation energy.", "The hull is built from a list of measured and predicted phases of these elements, in the same method. Most of those were relaxed by a learned potential and then loosely by DFT, which in a few left the potential's cell as it was.", "In our tests the cohesive energies of 22 transition metals missed by 0.4 eV per atom on average, and a compound carries its elements' errors in proportion.", "The states at the Fermi level are averaged over about 0.1 eV.", "The formation energy is relative to hcp Hf, bcc Ta and ferromagnetic bcc Fe.", "Our list of phases has no other structure of this formula, so none was compared.", "r²SCAN puts the magnetic metals Cr, Fe and Co too low in energy beside many of their compounds, so one that has been made can seem unstable, most of all where that element is among its competing phases. In our tests, the formation energies of CoSb, Co₂P, Zr₂Co, HfCo₂, FeGe, FeSi and Cr₃Si lay about 0.1 to 0.2 eV per atom above measured ones, but those of Pt's alloys with Cr or Fe (CrPt₃, FePt, FePt₃ and Fe₃Pt) lay about as far below.", "r²SCAN can give a metal moments that are too large, or that the real one lacks, and can choose the wrong order."], "caution": "Some of these results are doubtful; see the notes after them.", "structure": {"cell": {"a": 6.197}, "sites": [["Hf", "4a", 0, 0, 0], ["Ta", "4b", 0.5, 0.5, 0.5], ["Fe", "8c", 0.25, 0.25, 0.25]], "relaxed_in": "r²SCAN", "before_relaxation": {"source": "a calculated one from the Alexandria database", "space_group": "Fm-3m", "cell": {"a": 6.193}, "sites": [["Hf", "4a", 0, 0, 0], ["Ta", "4b", 0.5, 0.5, 0.5], ["Fe", "8c", 0.25, 0.25, 0.25]]}}, "values": {"formation_energy_eV_per_atom": -0.081, "energy_above_hull_meV_per_atom": 114, "cohesive_energy_eV_per_atom": 5.99, "band_gap_eV": 0.0, "states_at_fermi_level_per_eV_per_atom": 0.58, "unenhanced_sommerfeld_coefficient_mJ_per_K2_per_mol_of_atoms": 1.37, "density_g_per_cm3": 13.15, "volume_Å3_per_atom": 14.88, "magnetic_order": "antiferromagnetic", "kind_of_order_is_decided_in_this_method": true, "net_moment_μB_per_formula_unit": 0.0, "formation_energy_with_spin_orbit_eV_per_atom": -0.097, "band_gap_with_spin_orbit_eV": 0.0, "states_at_fermi_level_with_spin_orbit_per_eV_per_atom": 0.6, "dimensions_of_bonding": 3, "is_polar": false, "nearest_neighbours_Å": {"Hf–Fe": 2.68, "Ta–Fe": 2.68}, "neighbours": {"Hf": "8 Fe at 2.68 Å and 6 Ta at 3.10 Å", "Ta": "8 Fe at 2.68 Å and 6 Hf at 3.10 Å", "Fe": "4 Ta at 2.68 Å, 4 Hf at 2.68 Å and 6 Fe at 3.10 Å"}, "lowest_mixture_of_other_formulas": [{"formula": "HfFe2", "space_group": "Fd-3m", "share_of_atoms": 0.75, "formation_energy_eV_per_atom": -0.256, "structure_is_from": "the Materials Project"}, {"formula": "Ta", "space_group": "P-42_1m", "share_of_atoms": 0.25, "formation_energy_eV_per_atom": -0.01, "lies_below_the_elements_reference": true, "structure_is_from": "the Materials Project"}], "energy_above_that_mixture_meV_per_atom": 114}, "notes_on_the_results": {"notes": ["The relaxed crystal is itself among the listed phases, one built by analogy.", "In its magnetic order, a distortion strains the crystal by up to 1.5%, which is averaged out in the structure that is given."]}, "run_times": {"relaxation_and_ground_state": ["The learned potential PET-OMat, first guess at the structure, which DFT may not use (4 atoms): 10 s on 4 vCPUs (AMD EPYC).", "Our DFT code, r²SCAN single point, 3 runs (4 atoms, spin-polarised): from 7 s (6×6×6 k-mesh) to 10 s (8×8×8 k-mesh, light settings) on 4 vCPUs (AMD EPYC), summing to 25 s.", "Our DFT code, r²SCAN relaxation, 2 runs (4 atoms, spin-polarised): 11 s (9×9×9 k-mesh, 5 steps) and 16 s (8×8×8 k-mesh, 9 steps) on 4 vCPUs (Intel Xeon).", "Our DFT code, r²SCAN relaxation, 5 runs (spin-polarised): from 8 s (4 atoms, 15×15×15 k-mesh, 4 steps) to 16 s (4 atoms, 16×16×16 k-mesh, 4 steps) on 16 vCPUs (AMD EPYC), summing to 58 s.", "Our DFT code, r²SCAN single point, 12 runs (light settings): from 4 s (4 atoms, 8×8×8 k-mesh) to 16 s (8 atoms, 256 k-points, spin-polarised) on 4 vCPUs, summing to 2.2 min.", "Our DFT code, r²SCAN single point (8 atoms, 2,048 k-points, spin-polarised): 27 s on 16 vCPUs (AMD EPYC).", "Our DFT code, r²SCAN single point with band energies (8 atoms, 2,048 k-points, bands at 186 k-points, spin-polarised): 32 s on 16 vCPUs (AMD EPYC).", "Our DFT code, r²SCAN single point with density of states (8 atoms, 245 k-points, 1,960-point k-mesh for the density of states, spin-polarised): 11 s on 16 vCPUs (AMD EPYC).", "Our DFT code, r²SCAN+SOC single point with density of states (8 atoms, 245 k-points, 1,960-point k-mesh for the density of states): 35 s on 16 vCPUs (AMD EPYC).", "Together these used 57 vCPU-minutes."]}}